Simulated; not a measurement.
{"formula": "NaAuIn2", "space_group": "Cmcm", "property": "surface energy and work function", "of": {"face": "(0 1 0)", "termination": "Na, with 2 In at 0.73 Å beneath it as cut"}, "method": {"name": "r²SCAN on a slab", "program": "dft", "known_error": "In our r²SCAN tests, work functions were 0.2 eV too low on average and up to 0.7 (37 faces of 16 crystals), and five elements' mean surface energies within 21% of measurement; compounds' are untested."}, "notes": ["The surface stress is rough: in our test on one face of a metal, it went from 0.8 to 1.9 N/m with the mesh and the thickness.", "The cut breaks 22.6 Na–In (3.50 Å), 5.6 In–In (3.03 Å) and 5.6 Na–Au (2.98 Å) bonds per nm², for the two new faces together.", "The slab is bare and stoichiometric. A learned potential (PET-OMat) chose its cut and starting positions, from which r²SCAN relaxed it. A reconstruction may have been missed, and no other thickness was tried.", "The values leave out spin–orbit coupling."], "values": {"surface_energy_J_per_m2": 0.51, "work_function_eV": 3.18, "tensile_surface_stress_averaged_over_directions_N_per_m": 0.0, "outer_atoms_move_out_from_slab_middle_A": {"Na": 0.01}}, "structure": {"cell": {"a": 4.487, "b": 10.437, "c": 7.905}, "sites": [["Na", "4c", 0, 0.0692, 0.25], ["Au", "4c", 0, 0.7837, 0.25], ["In", "8f", 0, 0.3605, 0.0522]], "relaxed_in": "r²SCAN", "starting_structure": "a calculated one from the Materials Project", "slab": {"atoms": 24, "thickness_A": 15.7, "surface_cell": {"a": 4.49, "b": 7.91, "gamma": 90.0}}}, "ground_state": {"method": "r²SCAN", "program": "dft", "energy_above_hull_meV_per_atom": 0, "magnetic_order": "none"}, "run_times": {"this_property": ["The learned potential PET-OMat, first guess at the structure, which DFT may not use (8 atoms): 9 s on 4 vCPUs (Intel Xeon).", "The learned potential PET-OMat, screening and relaxations of candidate slabs, 3 runs (at most 112 atoms): from 24 s (1 face) to 3.0 min (14 faces) on 16 vCPUs (AMD EPYC), summing to 3.9 min.", "r²SCAN relaxation in a fixed cell, 4 runs (cell with vacuum): from 31 s (16 atoms, 81 k-points, 5 steps) to 44 s (32 atoms, 35 k-points, 5 steps) on 16 vCPUs, summing to 2.4 min.", "r²SCAN single point, 8 runs: from 7 s (8 atoms, 1,183 k-points) to 46 s (32 atoms, 70 k-points, cell with vacuum) on 16 vCPUs (AMD EPYC), summing to 2.7 min.", "Together these used 2.4 vCPU-hours.", "These runs were for 4 cuts of its faces together."]}}